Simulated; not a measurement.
{"material": "amorphous Zr₂Al₂O₇", "defect": "interstitial Ag", "method": "These results are calculated by density functional theory, in the hybrid HSE06 unless a key names another functional. The film is modelled by 6 periodic cells, with no surface, which were chosen from 8 for a low energy and a wide gap. First the learned potential PET-MAD-S 1.6 quenched them from the melt at about 60 K/ps, with springs to keep hot anions from pairing. r²SCAN then aged each by keeping whichever of over 100 local disturbances lowered it, and r²SCAN+rVV10 relaxed it to zero stress. Plain r²SCAN then relaxed its atoms once more. Each site is a random hollow of a cell. The film only relaxes about the defect, and isn't melted or annealed with it, so an impurity that was there during growth may be bonded otherwise. The search can move the defect by a bond or more, and to another place at each charge. Our plane-wave PAW DFT code relaxed each charge at fixed volume and spin, first in r²SCAN (500 eV) from distorted starts and from the neighbouring charges' structures, and then in HSE06 (450 eV) from the best of those, and at some sites also from the bond that two holes make in the cell with nothing added, at Γ. Spin–orbit coupling and zero-point motion are left out. Charged cells have Kumagai and Oba's correction, and vertical levels that of Gake et al., both in our own code, with the film's dielectric constants from perturbation theory in r²SCAN, at Γ in one to three of its cells. A carrier that is trapped away from the defect gets a point charge of its own, even in a neutral cell. Where such a neutral has one pair and no spin, the defect's point charge is shifted by the dipole of the ions' moves. With a distant carrier the correction is rough, and can be off by more than the error stated below.", "known_error": "In our tests, mostly on vacancies, H and main-group guests in oxides and nitrides, a site's thermodynamic level in HSE06 moved by 0.05 eV in VASP at the same structures (root mean square), by 0.2 in a cell four times as large, and by 0.2 with 60% more starts, which moved a mean of six sites by 0.1. Most hardly moved, and a few by 1 eV or more. Those starts moved HSE06's vertical levels by 0.4 eV, and formation energies in both HSE06 and r²SCAN by 0.2, apart from two sites in Si₃N₄. Where we compared them, HSE06's gaps of such cells lay from about 1.5 eV under measured ones (SiO₂ and AlN) to about 1 over (Nb₂O₅), so whether a level near an edge is in a real film's gap isn't settled.", "check_against_measurements": "In HSE06, eleven vertical levels in amorphous oxides were 0.9 eV from measured absorption, photoemission and detrapping energies (root mean square), which misses our bar of 0.6, though an absorption also has the attraction that these leave out. The error in a change was 1.2 eV, against 2.1 for predicting none. HSE06's thermodynamic levels in two silicate glasses failed against redox potentials in melts: under 80% of pairs were in order, and changes were worse than predicting none. A melt compensates each charge and these cells don't, and the errors follow the defect's charge, by about 1 eV for each unit.", "definitions": "A level is the Fermi level at which two relaxed charges are equal in energy, whatever barrier lies between them. A vertical level keeps the atoms of its first charge, and has no attraction between electron and hole. Each method's edges are its own highest filled and lowest empty levels of the same cell with nothing added. They can be tail states, and they and the film's own traps can lie on the miscoordinated atoms that a fast quench leaves. U is the level at which a charge gains an electron less that at which it loses one. It is given only at sites where every carrier is on or beside the defect, and the spin on the Ag changes in both steps with no bond between anions made or broken, so its mean needn't be the difference of the mean levels. A carrier counts as spread if under about half of it lies in a sphere of 15 atoms' volume. So small a cell can't hold a shallow, hydrogen-like state. A state with no unpaired electron is spin-restricted. Each method has its own state of each charge, which is the lowest that it found before any correction, except that one with a spread carrier has to be 0.7 eV lower to count, and one with a carrier trapped elsewhere 0.5 eV. Charges that weren't tried can be lower, as the film itself can trap further carriers. A bond is any contact within 0.45 Å of the covalent radii's sum that no third atom bridges at over 80°. But two cations, or two anions, that have two N or O neighbours in common count as bonded only if they share a filled orbital near the gap. Formation energies have the Fermi level at the method's own valence edge, and exchange atoms with fcc Ag. They leave out what the glass itself gained, where undoing the defect shows a gain. If the Ag held all the change, its formal valence would be the charge. An atom's spin or share is that in its Voronoi cell. Where a state lists contacts between the film's cations, two that have an N or O neighbour in common appear only if they share a filled orbital near the gap. A real bond can be missing from that list.", "charges_tried": ["+3", "+2", "+1", "0", "−1"], "site": "1 of 6", "place_angstrom": [5.13, 5.05, 10.37], "the_host_cells_atoms_by_number_of_bonds_in_r2scan": {"Al": {"4": 6, "5": 12, "6": 2}, "O": {"3": 49, "4": 20, "5": 1}, "Zr": {"5": 1, "6": 5, "7": 11, "8": 3}}, "structure_before_relaxing_made_from_the_r2scan_host": {"lattice_angstrom": [[10.687, 0.014, -0.02], [0.013, 10.925, -0.003], [-0.019, -0.003, 10.468]], "positions_angstrom": {"Al1": [6.76, 8.61, 7.38], "Al2": [6.93, 5.65, 7.02], "Al3": [1.57, 10.05, 5.78], "Al4": [-0.47, 3.11, 3.59], "Al5": [4.49, 10.68, 9.73], "Al6": [6.2, 10.56, 2.06], "Al7": [4.22, 9.47, 6.69], "Al8": [9.28, 9.75, 7.52], "Al9": [1.66, 5.19, 5.63], "Al10": [7.29, 9.53, 4.71], "Al11": [7.59, 9.87, 10.31], "Al12": [4.49, 6.7, 8.56], "Al13": [7.41, 6.09, 4.16], "Al14": [9.52, 4.32, 1.08], "Al15": [3.92, 2.64, 0.07], "Al16": [1.07, 5.98, 2.55], "Al17": [9.47, 0.79, 5.26], "Al18": [6.32, 3.26, 4.87], "Al19": [4.49, 6.58, 5.16], "Al20": [0.92, 8.93, 2.6], "O21": [3.4, 10.61, 5.44], "O22": [5.0, 8.1, 7.64], "O23": [8.96, 2.8, 2.08], "O24": [4.42, 8.3, 1.84], "O25": [9.03, 2.48, 4.87], "O26": [7.28, 6.44, 2.33], "O27": [1.85, 5.67, 0.85], "O28": [8.64, 0.37, 6.73], "O29": [8.76, 5.89, 5.44], "O30": [1.59, 9.46, 4.12], "O31": [7.3, 7.07, 8.02], "O32": [1.84, 4.18, 7.26], "O33": [-0.1, 4.56, 2.58], "O34": [3.35, 9.39, 9.82], "O35": [4.6, 3.74, 5.22], "O36": [5.9, 10.43, 0.28], "O37": [7.5, 9.87, 8.48], "O38": [0.56, 0.66, 5.73], "O39": [7.86, 1.96, 8.69], "O40": [0.34, 3.85, 5.24], "O41": [8.67, 10.65, 4.12], "O42": [4.57, 6.05, 3.49], "O43": [3.37, 0.95, -0.08], "O44": [6.15, 1.55, 5.48], "O45": [7.76, 4.23, 10.83], "O46": [3.23, 2.04, 6.56], "O47": [9.56, 6.17, 0.76], "O48": [4.72, 6.81, 10.28], "O49": [3.39, 5.73, 6.22], "O50": [5.83, 9.82, 3.61], "O51": [10.38, 10.58, 8.75], "O52": [10.85, 1.46, 3.15], "O53": [6.22, 6.38, 5.51], "O54": [2.86, 2.98, 1.46], "O55": [1.32, 1.43, 8.67], "O56": [3.83, 11.28, 2.9], "O57": [-0.14, 3.57, 10.28], "O58": [8.04, 7.96, 3.96], "O59": [2.02, 7.59, 2.29], "O60": [8.65, 0.41, 0.11], "O61": [5.28, 2.63, 3.27], "O62": [5.44, 5.22, 8.05], "O63": [10.5, 7.3, 3.24], "O64": [6.11, 9.84, 6.15], "O65": [4.06, 8.25, 5.14], "O66": [10.73, 9.19, 6.3], "O67": [0.7, 6.62, 6.08], "O68": [2.1, 5.26, 3.86], "O69": [5.67, 2.58, 10.62], "O70": [5.45, 2.52, 7.94], "O71": [8.13, 8.13, -0.07], "O72": [1.08, 8.46, 9.91], "O73": [8.28, 4.87, 8.16], "O74": [7.13, 3.94, 6.31], "O75": [0.46, 0.96, 0.63], "O76": [10.11, 9.51, 1.95], "O77": [4.85, 10.79, 8.02], "O78": [7.09, 1.13, 2.26], "O79": [2.7, 6.63, 8.82], "O80": [5.02, 4.55, 1.55], "O81": [10.09, 2.78, 7.62], "O82": [0.17, 5.92, 8.7], "O83": [8.25, 8.75, 6.21], "O84": [7.69, 9.65, 1.75], "O85": [3.33, 3.76, 9.31], "O86": [1.99, 10.05, 1.59], "O87": [2.6, 2.41, 3.89], "O88": [2.4, 9.23, 7.21], "O89": [7.17, 4.32, 3.7], "O90": [9.74, 8.08, 8.17], "Zr91": [3.94, 3.85, 7.23], "Zr92": [2.01, 1.23, 2.18], "Zr93": [6.78, 3.53, 9.09], "Zr94": [1.47, 4.69, 9.6], "Zr95": [6.59, 0.8, 7.35], "Zr96": [9.14, 0.49, 2.08], "Zr97": [9.2, 3.98, 6.33], "Zr98": [3.71, 4.08, 3.12], "Zr99": [3.67, 9.29, 3.45], "Zr100": [9.92, 1.6, 9.38], "Zr101": [9.8, 7.68, 5.22], "Zr102": [2.82, 7.72, 0.36], "Zr103": [8.96, 6.59, 9.25], "Zr104": [1.26, 2.2, 6.86], "Zr105": [5.43, 6.49, 1.69], "Zr106": [4.16, 1.43, 4.74], "Zr107": [1.51, 10.52, 9.91], "Zr108": [8.81, 7.86, 1.89], "Zr109": [6.8, 3.1, 1.9], "Zr110": [1.06, 7.73, 7.9], "Ag111": [5.13, 5.05, 10.37]}}, "gap_in_hse06_ev": 5.54, "gap_in_r2scan_ev": 4.32, "levels": [{"charges": "+3/+2", "above_valence_edge_in_hse06_ev": 0.9, "below_conduction_edge_in_hse06_ev": 4.64, "above_valence_edge_in_r2scan_ev": 0.23}, {"charges": "+2/+1", "above_valence_edge_in_hse06_ev": 0.62, "below_conduction_edge_in_hse06_ev": 4.93, "above_valence_edge_in_r2scan_ev": 0.2}, {"charges": "+1/0", "above_valence_edge_in_hse06_ev": 4.1, "below_conduction_edge_in_hse06_ev": 1.45, "above_valence_edge_in_r2scan_ev": 3.26}, {"charges": "0/−1", "above_valence_edge_in_hse06_ev": 3.9, "below_conduction_edge_in_hse06_ev": 1.64, "above_valence_edge_in_r2scan_ev": 2.96}, {"charges": "+3/+1", "above_valence_edge_in_hse06_ev": 0.76, "below_conduction_edge_in_hse06_ev": 4.78, "above_valence_edge_in_r2scan_ev": 0.22}, {"charges": "+1/−1", "above_valence_edge_in_hse06_ev": 4.0, "below_conduction_edge_in_hse06_ev": 1.54, "above_valence_edge_in_r2scan_ev": 3.11}], "vertical_levels": [{"from_charge": "+3", "to_charge": "+2", "above_valence_edge_in_hse06_ev": 2.25, "below_conduction_edge_in_hse06_ev": 3.29}, {"from_charge": "+2", "to_charge": "+3", "above_valence_edge_in_hse06_ev": -0.57, "below_conduction_edge_in_hse06_ev": 6.11, "notes_on_hse06": ["Here it lies within the valence band."]}, {"from_charge": "+2", "to_charge": "+1", "above_valence_edge_in_hse06_ev": 2.55, "below_conduction_edge_in_hse06_ev": 3.0}, {"from_charge": "+1", "to_charge": "+2", "above_valence_edge_in_hse06_ev": -0.45, "below_conduction_edge_in_hse06_ev": 5.99, "notes_on_hse06": ["Here it lies within the valence band."]}, {"from_charge": "+1", "to_charge": "0", "above_valence_edge_in_hse06_ev": 5.15, "below_conduction_edge_in_hse06_ev": 0.39}, {"from_charge": "0", "to_charge": "+1", "above_valence_edge_in_hse06_ev": 2.9, "below_conduction_edge_in_hse06_ev": 2.65}, {"from_charge": "0", "to_charge": "−1", "above_valence_edge_in_hse06_ev": 5.05, "below_conduction_edge_in_hse06_ev": 0.49}, {"from_charge": "−1", "to_charge": "0", "above_valence_edge_in_hse06_ev": 2.24, "below_conduction_edge_in_hse06_ev": 3.3}], "u_by_charge_in_hse06_ev": {"+2": -0.29, "+1": 3.48, "0": -0.19}, "states_in_hse06": [{"charge": "+3", "unpaired_electrons": 0, "carriers": "on or beside the defect", "lowest_of_the_charges_tried_at_fermi_levels": "below 0.76 eV", "formation_energy_in_r2scan_ev": 0.96, "correction_included_in_hse06_ev": 1.94, "bonds_of_the_added_Ag": "O at 1.89, O at 1.96, O at 1.97, O at 2.00 Å", "other_minima": [{"uncorrected_energy_over_this_in_hse06_ev": -0.4, "unpaired_electrons": 0, "carriers": "some trapped elsewhere in the film"}, {"uncorrected_energy_over_this_in_hse06_ev": 0.48, "unpaired_electrons": 2, "carriers": "some trapped elsewhere in the film"}], "unpaired_electrons_tried_in_either_method": [0, 2], "starts": {"HSE06": 3, "r²SCAN": 26}, "largest_force_ev_per_angstrom": 0.023, "relaxed_positions_of_atoms_that_moved_over_0.15_angstrom": {"Al2": [7.36, 5.8, 6.87], "Al6": [5.78, 10.38, 2.0], "Al9": [1.39, 5.17, 5.5], "Al15": [3.75, 2.53, -0.09], "Al17": [9.58, 0.55, 5.3], "Al18": [6.14, 3.49, 4.93], "Al19": [4.64, 6.52, 5.32], "O22": [5.06, 8.31, 7.92], "O24": [4.41, 8.86, 1.7], "O25": [9.13, 2.28, 4.86], "O26": [7.4, 6.34, 2.35], "O29": [8.8, 5.83, 5.62], "O32": [2.05, 4.3, 6.89], "O34": [3.29, 9.34, 9.69], "O35": [4.57, 4.47, 5.06], "O36": [5.92, 10.57, 0.16], "O38": [0.7, 0.86, 5.68], "O40": [0.19, 3.92, 5.14], "O42": [4.66, 7.06, 3.59], "O44": [6.02, 1.77, 5.55], "O45": [7.76, 4.0, 10.9], "O46": [3.43, 2.21, 6.35], "O48": [4.82, 6.93, 10.48], "O49": [4.07, 5.99, 6.92], "O52": [10.92, 1.41, 3.0], "O53": [6.4, 6.47, 5.5], "O55": [1.4, 1.33, 8.56], "O56": [3.93, 11.14, 2.79], "O59": [2.15, 7.65, 2.44], "O60": [8.66, 0.32, 0.26], "O61": [5.24, 2.76, 3.37], "O62": [5.44, 5.13, 8.7], "O65": [3.93, 8.18, 5.55], "O66": [10.42, 9.64, 5.84], "O67": [0.86, 6.77, 5.98], "O69": [5.42, 3.03, 10.79], "O70": [5.48, 2.55, 8.14], "O71": [8.61, 8.32, -0.18], "O74": [6.98, 4.03, 6.48], "O75": [0.55, 0.96, 0.47], "O76": [9.96, 9.51, 2.1], "O77": [4.74, 10.91, 7.98], "O78": [6.93, 0.97, 2.21], "O79": [2.78, 6.63, 9.07], "O80": [4.86, 5.15, 2.02], "O81": [10.25, 2.84, 7.6], "O84": [7.09, 8.97, 1.59], "O85": [3.09, 3.65, 9.17], "O86": [1.83, 9.93, 1.37], "O87": [2.67, 2.27, 3.79], "O88": [2.13, 9.36, 7.26], "O89": [7.3, 4.26, 3.82], "O90": [9.96, 8.03, 7.74], "Zr91": [4.1, 3.94, 7.24], "Zr92": [2.06, 1.07, 2.03], "Zr93": [7.01, 3.58, 9.02], "Zr94": [1.41, 4.72, 9.79], "Zr97": [9.14, 3.72, 6.26], "Zr98": [3.53, 3.97, 3.13], "Zr99": [3.68, 9.02, 3.72], "Zr102": [2.75, 7.87, 0.46], "Zr103": [9.13, 6.74, 9.15], "Zr104": [1.45, 2.26, 6.86], "Zr105": [5.66, 7.28, 1.93], "Zr106": [4.25, 1.23, 4.63], "Zr107": [1.45, 10.43, 9.74], "Zr109": [6.88, 2.95, 2.07], "Zr110": [1.33, 7.58, 7.92], "Ag111": [5.05, 4.99, 10.62]}}, {"charge": "+2", "unpaired_electrons": 1, "carriers": "on or beside the defect", "formation_energy_in_r2scan_ev": 1.2, "correction_included_in_hse06_ev": 1.12, "bonds_of_the_added_Ag": "O at 2.01, O at 2.07, O at 2.14, O at 2.24, O at 2.54 Å", "atoms_with_most_spin": [{"atom": "Ag111", "spin": 0.42}, {"atom": "O80", "spin": 0.22, "from_the_added_atom_angstrom": 2.0, "bonds": "Ag at 2.01, Zr at 2.05, Zr at 2.20 Å"}, {"atom": "O48", "spin": 0.16, "from_the_added_atom_angstrom": 2.1, "bonds": "Al at 1.99, Ag at 2.07, Zr at 2.12, Zr at 2.27 Å"}, {"atom": "O69", "spin": 0.12, "from_the_added_atom_angstrom": 2.1, "bonds": "Al at 1.79, Ag at 2.14, Zr at 2.21, Zr at 2.33 Å"}], "other_minima": [{"uncorrected_energy_over_this_in_hse06_ev": 0.07, "unpaired_electrons": 1}], "unpaired_electrons_tried_in_either_method": [1], "starts": {"HSE06": 3, "r²SCAN": 17}, "largest_force_ev_per_angstrom": 0.02, "relaxed_positions_of_atoms_that_moved_over_0.15_angstrom": {"Al2": [7.07, 5.7, 7.1], "Al6": [5.83, 10.33, 1.98], "Al9": [1.41, 5.16, 5.51], "Al15": [3.79, 2.5, -0.1], "Al17": [9.55, 0.58, 5.29], "Al18": [6.14, 3.45, 4.92], "Al19": [4.6, 6.54, 5.33], "O22": [5.06, 8.29, 7.86], "O24": [4.44, 8.84, 1.7], "O25": [9.11, 2.33, 4.87], "O26": [7.39, 6.34, 2.39], "O32": [2.01, 4.29, 6.94], "O34": [3.29, 9.34, 9.66], "O35": [4.58, 4.44, 5.09], "O36": [5.92, 10.54, 0.14], "O38": [0.67, 0.85, 5.66], "O41": [8.52, 10.7, 4.07], "O42": [4.69, 7.05, 3.59], "O44": [5.98, 1.74, 5.54], "O45": [7.75, 4.02, 10.92], "O46": [3.38, 2.22, 6.34], "O48": [4.79, 7.0, 10.4], "O49": [3.84, 6.06, 6.87], "O52": [10.9, 1.42, 3.0], "O53": [6.35, 6.43, 5.6], "O55": [1.38, 1.36, 8.54], "O56": [3.84, 11.13, 2.8], "O59": [2.15, 7.64, 2.42], "O60": [8.67, 0.31, 0.25], "O61": [5.21, 2.75, 3.36], "O62": [5.59, 5.22, 8.35], "O65": [3.95, 8.22, 5.51], "O66": [10.41, 9.62, 5.84], "O67": [0.85, 6.75, 5.97], "O69": [5.48, 2.89, 10.76], "O70": [5.45, 2.56, 8.12], "O71": [8.63, 8.32, -0.17], "O74": [7.02, 3.95, 6.43], "O75": [0.55, 0.96, 0.45], "O76": [9.95, 9.52, 2.11], "O77": [4.74, 10.9, 7.98], "O78": [6.93, 0.96, 2.19], "O79": [2.75, 6.6, 9.08], "O80": [4.9, 5.11, 2.01], "O84": [7.1, 8.96, 1.59], "O85": [3.16, 3.69, 9.2], "O86": [1.81, 9.92, 1.35], "O87": [2.65, 2.3, 3.77], "O88": [2.12, 9.34, 7.24], "O90": [9.97, 8.02, 7.73], "Zr91": [4.07, 3.95, 7.19], "Zr92": [2.04, 1.08, 2.02], "Zr93": [6.96, 3.52, 9.08], "Zr94": [1.42, 4.71, 9.79], "Zr97": [9.12, 3.81, 6.27], "Zr98": [3.55, 4.0, 3.08], "Zr99": [3.69, 9.03, 3.68], "Zr102": [2.77, 7.86, 0.44], "Zr103": [9.13, 6.73, 9.15], "Zr104": [1.39, 2.27, 6.83], "Zr105": [5.63, 7.18, 1.87], "Zr106": [4.2, 1.23, 4.61], "Zr107": [1.45, 10.43, 9.72], "Zr109": [6.84, 2.96, 2.04], "Zr110": [1.33, 7.55, 7.89], "Ag111": [4.96, 4.95, 10.48]}}, {"charge": "+1", "unpaired_electrons": 0, "carriers": "on or beside the defect", "lowest_of_the_charges_tried_at_fermi_levels": "above 0.76 eV and below 4.00 eV", "formation_energy_in_r2scan_ev": 1.4, "correction_included_in_hse06_ev": 0.41, "bonds_of_the_added_Ag": "O at 2.10, O at 2.20, O at 2.25, O at 2.34, Zr at 2.78 Å", "other_minima": [{"uncorrected_energy_over_this_in_hse06_ev": 0.11, "unpaired_electrons": 0}], "unpaired_electrons_tried_in_either_method": [0, 2], "starts": {"HSE06": 3, "r²SCAN": 20}, "largest_force_ev_per_angstrom": 0.011, "relaxed_positions_of_atoms_that_moved_over_0.15_angstrom": {"Al12": [4.62, 6.82, 8.6], "Al14": [9.37, 4.29, 1.12], "Al16": [0.9, 5.84, 2.41], "O27": [1.36, 5.09, 0.74], "O30": [1.68, 9.32, 4.06], "O33": [-0.34, 4.55, 2.66], "O34": [3.4, 9.48, 9.69], "O48": [4.9, 6.96, 10.33], "O54": [2.98, 2.86, 1.51], "O55": [1.24, 1.7, 8.7], "O57": [-0.51, 3.38, 10.28], "O59": [1.75, 7.37, 1.89], "O72": [1.13, 8.56, 9.81], "O79": [2.85, 6.81, 8.84], "O80": [5.1, 4.61, 1.67], "O81": [10.13, 2.93, 7.65], "O85": [3.2, 3.63, 9.28], "Zr94": [1.09, 4.24, 9.4], "Zr102": [2.88, 7.96, 0.28], "Zr105": [5.44, 6.59, 1.81], "Ag111": [3.41, 5.23, 10.85]}}, {"charge": "0", "unpaired_electrons": 1, "carriers": "on or beside the defect", "formation_energy_in_r2scan_ev": 4.65, "bonds_of_the_added_Ag": "O at 2.16, O at 2.30, O at 2.34, Zr at 2.73, Zr at 2.75 Å", "atoms_with_most_spin": [{"atom": "Ag111", "spin": 0.28}, {"atom": "Zr102", "spin": 0.14, "from_the_added_atom_angstrom": 2.7, "bonds": "O at 1.97, O at 2.05, O at 2.12, O at 2.13, O at 2.24, O at 2.43, O at 2.45, Ag at 2.73 Å"}, {"atom": "Zr105", "spin": 0.12, "from_the_added_atom_angstrom": 2.8, "bonds": "O at 1.98, O at 2.01, O at 2.02, O at 2.07, O at 2.09, Ag at 2.75 Å"}], "other_minima": [{"uncorrected_energy_over_this_in_hse06_ev": 0.17, "unpaired_electrons": 1}], "unpaired_electrons_tried_in_either_method": [1], "starts": {"HSE06": 2, "r²SCAN": 18}, "largest_force_ev_per_angstrom": 0.043, "relaxed_positions_of_atoms_that_moved_over_0.15_angstrom": {"Al12": [4.72, 6.84, 8.66], "Al14": [9.38, 4.28, 1.11], "Al16": [0.86, 5.81, 2.41], "O24": [4.27, 8.28, 1.96], "O27": [1.21, 4.94, 0.77], "O30": [1.7, 9.3, 4.04], "O33": [-0.41, 4.56, 2.7], "O34": [3.39, 9.46, 9.65], "O48": [5.14, 7.14, 10.31], "O51": [10.49, 10.58, 8.64], "O54": [3.0, 2.85, 1.49], "O55": [1.23, 1.72, 8.7], "O57": [-0.58, 3.31, 10.26], "O59": [1.63, 7.35, 1.82], "O66": [10.65, 9.3, 6.08], "O68": [2.0, 5.24, 3.74], "O71": [8.37, 8.19, -0.11], "O72": [1.14, 8.52, 9.78], "O79": [2.94, 6.78, 8.9], "O80": [5.21, 4.54, 1.69], "O81": [10.12, 2.94, 7.64], "O85": [3.2, 3.65, 9.3], "O86": [2.05, 9.92, 1.51], "O90": [9.89, 8.01, 8.02], "Zr94": [1.07, 4.15, 9.42], "Zr99": [3.76, 9.38, 3.54], "Zr100": [9.8, 1.51, 9.26], "Zr102": [2.92, 7.95, 0.34], "Zr110": [1.26, 7.59, 7.93], "Ag111": [3.31, 5.25, 10.95]}}, {"charge": "−1", "unpaired_electrons": 0, "carriers": "on or beside the defect", "lowest_of_the_charges_tried_at_fermi_levels": "above 4.00 eV", "formation_energy_in_r2scan_ev": 7.61, "correction_included_in_hse06_ev": -0.21, "bonds_of_the_added_Ag": "O at 2.20, O at 2.41, O at 2.50, Al at 2.52, Zr at 2.65, Zr at 2.76 Å", "other_minima": [{"uncorrected_energy_over_this_in_hse06_ev": 0.08, "unpaired_electrons": 0}, {"uncorrected_energy_over_this_in_hse06_ev": 0.25, "unpaired_electrons": 0}], "unpaired_electrons_tried_in_either_method": [0], "starts": {"HSE06": 3, "r²SCAN": 22}, "largest_force_ev_per_angstrom": 0.037, "relaxed_positions_of_atoms_that_moved_over_0.15_angstrom": {"Al2": [7.04, 5.62, 6.9], "Al12": [5.59, 6.87, 8.89], "Al15": [3.89, 2.51, 0.0], "O22": [5.08, 8.21, 7.82], "O27": [1.64, 5.62, 0.82], "O45": [7.81, 4.05, 10.84], "O48": [6.66, 6.78, 10.31], "O66": [10.66, 9.29, 6.17], "O71": [8.73, 8.43, -0.09], "O76": [10.11, 9.56, 2.15], "O79": [2.31, 6.56, 8.91], "O80": [5.25, 4.59, 1.74], "O82": [-0.08, 5.84, 8.63], "O85": [3.2, 3.62, 9.26], "O90": [9.69, 8.03, 8.0], "Zr94": [1.29, 4.74, 9.49], "Zr102": [2.67, 7.69, 0.32], "Zr103": [8.83, 6.69, 9.32], "Zr105": [5.57, 6.61, 1.62], "Ag111": [4.07, 5.38, 10.25]}}]}